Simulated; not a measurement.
{"property": "hyperfine couplings of a paramagnetic defect, as ESR and ENDOR would see them", "host": "Hf₀.₅Zr₀.₅O₂ in hafnia's polar orthorhombic form, with Hf and Zr in alternate (001) planes", "formula": "HfZrO4", "defect": "F on a site of O next to La on a site of Zr", "symbol": "F_O–La_Zr", "charge": 1, "spin_S": "1/2", "lies_on": "site 2 of O's 4 kinds (2 Hf and 1 Zr at a mean 2.11 Å in the crystal)", "method": "Every coupling is calculated by DFT, and not measured, in the plane-wave PAW program VASP 6.6.1 (a patched build), with the tensors as in Szász, Hornos, Marsman and Gali (Phys. Rev. B 88, 075202). Each is under its method's name: the screened hybrid HSE06; DD-PBE0, an unscreened hybrid with a share of 1/ε∞ = 0.205 of exact exchange (with ε∞ from r²SCAN in our DFT code); the meta-GGA r²SCAN; or the GGA PBEsol. With less exact exchange a trapped carrier tends to spread further. The cell has 144 sites, on r²SCAN's lattice from our DFT code, with the Γ point alone, a cutoff of 400 eV and the PAW files F, Hf_sv, La_GW, O and Zr_sv_GW. The starting structure and the spin came from an earlier search over sites, shapes and spins, in r²SCAN and HSE06 in our DFT code. HSE06 relaxed it at that spin, aiming at forces under 0.05 eV/Å. Each method was then made self-consistent at that one structure and spin, from HSE06's orbitals. The contact term includes VASP's perturbative term for the core's polarisation at F and O, which VASP finds with a GGA's potential in every method. It leaves out the frozen core's polarisation at Hf, La and Zr. No quadrupole coupling is given for La and Hf, as the field gradient there depends too much on the PAW file or on spin–orbit coupling. The calculation is scalar-relativistic, with no spin–orbit coupling, and so has no g shift and no orbital term. It has no vibrations either. Nuclear spins, moments and abundances are from EasySpin's table, after Stone (IAEA INDC(NDS)-0658 and 0650).", "lab_check": "For nuclei other than transition-metal guests' own, the method passed its check against 73 measured couplings of 45 centres: HSE06's median error in a coupling's size was 7%, with 65 within 30%. DD-PBE0's was 7%, r²SCAN's 10% and PBEsol's 19%. HSE06's median error in 16 measured quadrupole couplings' sizes was 8%, and 58 of 71 centres had the point group of their source's model. Signs weren't checked, and many of the measured values were read from abstracts or from others' tables. Another 8 measured centres have no finished calculation.", "known_error": "In tests in HSE06 on a few centres, the largest coupling of the atom with the most spin changed by up to 7% in a cell twice as large (5 centres, in SiC, AlN, Si₃N₄ and HfO₂), by up to 3% with a higher cutoff and finer grids (9 centres), and by under 1% when relaxed further (10). In the first two of those tests, weaker couplings changed by up to 11% and 6%. All of those were at the Γ point. For five more centres in smaller cells of InGaZnO₄, In₂O₃ and ZnO, three of them at a mean-value point, the higher cutoff and finer grids changed none by over 4%. In narrower gaps the spin reaches further, and the errors are larger: for Se⁺ in Si, in PBEsol, 512 sites on a mesh changed the nearest Si's coupling by about 20%, and a weaker one by over a factor of two. Each PAW file was tested on a few small radicals or free ions, against all-electron X2C in PySCF in the same functional, with the coupling's operator by our own code. Each isotope below has VASP's error in a for the worst test with s-like spin, and for the worst with pure p or d spin, whose a comes from polarisation alone, where there was such a test. Those errors are percentages of the all-electron HSE06 value, and a positive one lies on the side away from zero. With p or d spin, much of r²SCAN's and PBEsol's difference from HSE06 in a is this error in the core's treatment, so b and the atoms' spins compare the functionals more fairly. The field gradients weren't tested in that way. Quadrupole couplings of B, Zn, Ga, Ge and In may be somewhat off. Searching 61 defects again, with three times the random moves, found a lower state at 7 of their 183 stable charges (4%).", "definitions": "Couplings are for H = S·A·I, with the state's whole spin S, and include the sign of the isotope's magnetic moment. The isotropic part a is the contact term. The axial part b is half of the dipolar principal value of largest size, so an axial tensor has a + 2b along its axis and a − b across it. At g = 2, 28.0 MHz splits a line by 1 mT. Vzz is the electric field gradient's principal value of largest size, and η is |Vxx − Vyy|/|Vzz|. In the methods other than HSE06, b and Vzz are from the principal values whose axes lie nearest to HSE06's. An atom's spin is the net spin, in electrons, of all the space that is nearer to it than to any other atom, so a vacancy's is shared among its neighbours. The parts by angular momentum are those within its PAW sphere, which misses much of a diffuse orbital and can take in some of a neighbour's. Places are in Å from the defect's middle. They and the axes are in the Cartesian frame of the primitive cell below. A small v is a vacancy.", "notes": ["The search met a lower state, at this charge or another, in which the host had rearranged further or another defect had formed. That state wasn't taken as a start.", "A small a of Zr is rough, and wasn't used in finding the point group. The couplings were calculated with VASP's fine grid doubled. "], "structure_in_HSE06": {"in_words": "One F lies on a 3-fold site of O, with 2 Hf at 2.11 to 2.19 Å, 1 La at 2.47 Å and 4 O at 2.59 to 2.64 Å. One La lies on a 7-fold site of Zr, with 7 O at 2.29 to 2.94 Å and 1 F at 2.47 Å. Those two atoms are 2.47 Å apart.", "atoms_as_element_x_y_z_spin": ["F -0.37 -0.49 1.07 0.00", "La 0.37 0.49 -1.07 0.03", "Hf 0.66 -2.26 1.58 0.00", "Hf -2.17 0.65 1.58 0.00", "O 1.72 1.70 0.33 0.00", "O 1.14 -1.57 -1.80 0.52", "O -1.62 -0.50 -1.84 0.00", "O 1.93 1.70 -2.39 0.00", "O -0.89 2.04 -2.37 0.00", "O -1.06 1.90 0.31 0.01", "O -1.57 -0.38 3.37 0.00", "O 2.17 -1.01 0.69 0.00", "O -2.93 -1.06 0.77 0.00", "O 1.10 -1.12 3.31 0.00", "O -0.97 -3.04 0.24 0.00", "O 1.83 -3.47 -2.27 0.40"]}, "spin_on_all_atoms_by_element": {"HSE06": {"F": 0.0, "Hf": -0.01, "La": 0.03, "O": 0.99, "Zr": -0.02}, "DD-PBE0": {"F": 0.0, "Hf": 0.0, "La": 0.03, "O": 0.99, "Zr": -0.02}, "r²SCAN": {"F": 0.0, "Hf": -0.01, "La": 0.03, "O": 0.99, "Zr": -0.02}, "PBEsol": {"F": 0.0, "Hf": 0.0, "La": 0.04, "O": 0.98, "Zr": -0.01}}, "isotopes": {"¹³⁹La": {"I": "7/2", "γ/2π_MHz/T": 6.061, "Q_barn": 0.2, "natural_abundance_percent": 99.91, "tests_on_radicals": {"with pure d spin": "none", "with s-like spin": {"all_electron_a_in_HSE06_MHz": 2920, "VASP's_error_percent": {"HSE06": -8, "r²SCAN": -11, "PBEsol": -17}}, "VASP's_error_in_b_in_HSE06_percent": -2}}, "¹⁹F": {"I": "1/2", "γ/2π_MHz/T": 40.078, "natural_abundance_percent": 100.0, "tests_on_radicals": {"with s-like spin": {"all_electron_a_in_HSE06_MHz": 999, "VASP's_error_percent": {"HSE06": -1, "r²SCAN": 7, "PBEsol": 0}}, "with pure p spin": {"all_electron_a_in_HSE06_MHz": 153, "VASP's_error_percent": {"HSE06": 32, "r²SCAN": 205, "PBEsol": 59}}, "VASP's_error_in_b_in_HSE06_percent": 1}}, "¹⁷O": {"I": "5/2", "γ/2π_MHz/T": -5.774, "Q_barn": -0.0256, "natural_abundance_percent": 0.038, "tests_on_radicals": {"with s-like spin": {"all_electron_a_in_HSE06_MHz": -275, "VASP's_error_percent": {"HSE06": 3, "r²SCAN": 15, "PBEsol": 6}}, "with pure p spin": {"all_electron_a_in_HSE06_MHz": -58.8, "VASP's_error_percent": {"HSE06": 5, "r²SCAN": 69, "PBEsol": 19}}, "VASP's_error_in_b_in_HSE06_percent": 2}}, "¹⁷⁷Hf": {"I": "7/2", "γ/2π_MHz/T": 1.728, "Q_barn": 3.37, "natural_abundance_percent": 18.6, "tests_on_radicals": {"with pure d spin": "none", "with s-like spin": {"all_electron_a_in_HSE06_MHz": 511, "VASP's_error_percent": {"HSE06": 10, "r²SCAN": 10, "PBEsol": 12}}, "VASP's_error_in_b_in_HSE06_percent": -7}}, "⁹¹Zr": {"I": "5/2", "γ/2π_MHz/T": -3.975, "Q_barn": -0.176, "natural_abundance_percent": 11.22, "tests_on_radicals": {"with pure d spin": {"all_electron_a_in_HSE06_MHz": 241, "VASP's_error_percent": {"HSE06": 16, "r²SCAN": 58}}, "with s-like spin": {"all_electron_a_in_HSE06_MHz": -255, "VASP's_error_percent": {"HSE06": -12, "r²SCAN": -9, "PBEsol": -10}}, "VASP's_error_in_b_in_HSE06_percent": 0}}}, "about_the_shells": "No symmetry was imposed on the runs. The approximate point group has those of the crystal's operations that keep the nearby atoms within 0.07 Å (0.2 Å in a flexible network, if its bonds match), and the main spins and their couplings within 15%, in HSE06 or on a mesh if one was run. Spins and tensors are averaged over it, since the supercell and its k-point often have less symmetry than the defect. Where they split like nuclei by more than that, the group found is too low. A shell is the nuclei of one element that lie about as far from the defect's middle and whose principal values match within about 5% of the largest, by symmetry or by chance. Its values are their mean, and its place, neighbours and axis are those of one of them. Only the defect's own atoms, those with the most spin and the most strongly coupled are given, and none that lies nearly as close to the defect's image in the next cell. The values are for one frozen structure, whose spin can be gathered on fewer atoms than ESR finds. A real centre that hops or tunnels between like distortions shows their average, and one on another of the host's sites may differ.", "approximate_point_group": "C1", "shells": [{"nucleus": "¹³⁹La", "count": 1, "role": "the defect's own", "place_Å": "0.37 0.49 -1.07", "from_the_nearest_atom_with_the_most_spin_Å": 2.32, "neighbours": "7 O at 2.29 to 2.94 Å and 1 F at 2.47 Å", "spin_on_each_atom": {"HSE06": 0.032, "DD-PBE0": 0.033, "r²SCAN": 0.034, "PBEsol": 0.036}, "spin_in_its_sphere_in_HSE06": {"s": 0.003, "p": 0.019, "d": 0.008, "f": 0.004}, "isotropic_a_MHz": {"HSE06": 109, "DD-PBE0": 103, "r²SCAN": 114, "PBEsol": 57.7}, "axial_b_MHz": {"HSE06": 48.5, "DD-PBE0": 49.0, "r²SCAN": 51.6, "PBEsol": 53.6}, "principal_values_in_HSE06_MHz": [206, 61.1, 60.2], "axis_of_b_in_HSE06": "-0.34 0.86 0.39"}, {"nucleus": "¹⁹F", "count": 1, "role": "the defect's own", "place_Å": "-0.37 -0.49 1.07", "from_the_nearest_atom_with_the_most_spin_Å": 3.42, "neighbours": "2 Hf at 2.11 to 2.19 Å and 1 La at 2.47 Å", "spin_on_each_atom": {"HSE06": 0.0, "DD-PBE0": 0.0, "r²SCAN": 0.0, "PBEsol": 0.0}, "isotropic_a_MHz": {"HSE06": 0.2, "DD-PBE0": 0.22, "r²SCAN": -0.01, "PBEsol": 0.53}, "core's_part_of_a_in_HSE06_MHz": -0.07, "axial_b_MHz": {"HSE06": 1.29, "DD-PBE0": 1.27, "r²SCAN": 1.18, "PBEsol": 1.1}, "principal_values_in_HSE06_MHz": [2.79, -1.53, -0.64], "axis_of_b_in_HSE06": "-0.38 0.16 0.91"}, {"nucleus": "¹⁷O", "count": 1, "role": "the one with the most spin in HSE06", "place_Å": "1.14 -1.57 -1.80", "neighbours": "1 O at 2.07 Å, 1 Hf at 2.09 Å, 1 Zr at 2.12 Å and 1 La at 2.32 Å", "spin_on_each_atom": {"HSE06": 0.524, "DD-PBE0": 0.514, "r²SCAN": 0.489, "PBEsol": 0.436}, "spin_in_its_sphere_in_HSE06": {"s": 0.011, "p": 0.455}, "isotropic_a_MHz": {"HSE06": -61.2, "DD-PBE0": -56.3, "r²SCAN": -83.5, "PBEsol": -39.4}, "core's_part_of_a_in_HSE06_MHz": 74.1, "axial_b_MHz": {"HSE06": -86.3, "DD-PBE0": -84.6, "r²SCAN": -80.9, "PBEsol": -69.7}, "principal_values_in_HSE06_MHz": [-234, 25.5, 24.7], "axis_of_b_in_HSE06": "-0.23 0.95 0.18", "quadrupole_coupling_eQVzz/h_MHz": {"HSE06": -8.99, "DD-PBE0": -8.75, "r²SCAN": -8.05, "PBEsol": -6.77}, "η_in_HSE06": 0.39}, {"nucleus": "¹⁷O", "count": 1, "place_Å": "1.83 -3.47 -2.27", "from_the_nearest_atom_with_the_most_spin_Å": 2.07, "neighbours": "1 O at 2.07 Å, 2 Hf at 2.20 to 2.33 Å and 2 Zr at 2.21 to 2.26 Å", "spin_on_each_atom": {"HSE06": 0.402, "DD-PBE0": 0.399, "r²SCAN": 0.383, "PBEsol": 0.358}, "spin_in_its_sphere_in_HSE06": {"s": 0.012, "p": 0.346}, "isotropic_a_MHz": {"HSE06": -72.8, "DD-PBE0": -68.0, "r²SCAN": -86.7, "PBEsol": -48.7}, "core's_part_of_a_in_HSE06_MHz": 56.4, "axial_b_MHz": {"HSE06": -65.7, "DD-PBE0": -65.2, "r²SCAN": -62.7, "PBEsol": -56.6}, "principal_values_in_HSE06_MHz": [-204, -7.32, -6.89], "axis_of_b_in_HSE06": "-0.37 0.92 0.12", "quadrupole_coupling_eQVzz/h_MHz": {"HSE06": -6.43, "DD-PBE0": -6.37, "r²SCAN": -5.95, "PBEsol": -5.28}, "η_in_HSE06": 0.23}, {"nucleus": "¹⁷⁷Hf", "count": 1, "place_Å": "0.52 -2.17 -3.71", "from_the_nearest_atom_with_the_most_spin_Å": 2.09, "neighbours": "7 O at 2.01 to 2.33 Å", "spin_on_each_atom": {"HSE06": -0.012, "DD-PBE0": -0.011, "r²SCAN": -0.01, "PBEsol": -0.007}, "spin_in_its_sphere_in_HSE06": {"s": -0.001, "p": -0.001, "d": -0.011}, "isotropic_a_MHz": {"HSE06": -24.7, "DD-PBE0": -23.1, "r²SCAN": -20.6, "PBEsol": -16.0}, "axial_b_MHz": {"HSE06": -1.03, "DD-PBE0": -0.98, "r²SCAN": -0.9, "PBEsol": -0.79}, "principal_values_in_HSE06_MHz": [-26.7, -24.2, -23.1], "axis_of_b_in_HSE06": "0.72 -0.29 0.63"}, {"nucleus": "¹⁷⁷Hf", "count": 1, "place_Å": "3.25 -4.49 -3.60", "from_the_nearest_atom_with_the_most_spin_Å": 4.02, "neighbours": "7 O at 2.02 to 2.27 Å", "spin_on_each_atom": {"HSE06": 0.008, "DD-PBE0": 0.008, "r²SCAN": 0.007, "PBEsol": 0.008}, "spin_in_its_sphere_in_HSE06": {"p": 0.003, "d": 0.004}, "isotropic_a_MHz": {"HSE06": 14.8, "DD-PBE0": 14.5, "r²SCAN": 11.9, "PBEsol": 8.54}, "axial_b_MHz": {"HSE06": 5.09, "DD-PBE0": 5.19, "r²SCAN": 5.16, "PBEsol": 5.38}, "principal_values_in_HSE06_MHz": [25.0, 9.86, 9.64], "axis_of_b_in_HSE06": "0.77 -0.29 -0.57"}, {"nucleus": "⁹¹Zr", "count": 1, "place_Å": "3.01 -2.12 -0.97", "from_the_nearest_atom_with_the_most_spin_Å": 2.12, "neighbours": "7 O at 2.02 to 2.29 Å", "spin_on_each_atom": {"HSE06": -0.013, "DD-PBE0": -0.013, "r²SCAN": -0.012, "PBEsol": -0.009}, "spin_in_its_sphere_in_HSE06": {"s": -0.003, "d": -0.01}, "isotropic_a_MHz": {"HSE06": 15.7, "DD-PBE0": 14.9, "r²SCAN": 12.9, "PBEsol": 11.4}, "axial_b_MHz": {"HSE06": -0.81, "DD-PBE0": -0.82, "r²SCAN": -0.84, "PBEsol": -0.95}, "principal_values_in_HSE06_MHz": [17.1, 16.0, 14.1], "axis_of_b_in_HSE06": "0.69 -0.65 -0.32", "quadrupole_coupling_eQVzz/h_MHz": {"HSE06": 41.3, "DD-PBE0": 41.4, "r²SCAN": 41.3, "PBEsol": 41.9}, "η_in_HSE06": 0.68}, {"nucleus": "¹⁷O", "count": 1, "place_Å": "1.10 -6.12 -1.78", "from_the_nearest_atom_with_the_most_spin_Å": 4.55, "neighbours": "2 Zr at 2.03 to 2.18 Å and 1 Hf at 2.14 Å", "spin_on_each_atom": {"HSE06": 0.016, "DD-PBE0": 0.018, "r²SCAN": 0.024, "PBEsol": 0.032}, "spin_in_its_sphere_in_HSE06": {"p": 0.014}, "isotropic_a_MHz": {"HSE06": -2.39, "DD-PBE0": -2.28, "r²SCAN": -3.7, "PBEsol": -1.74}, "core's_part_of_a_in_HSE06_MHz": 2.4, "axial_b_MHz": {"HSE06": -2.97, "DD-PBE0": -3.2, "r²SCAN": -4.13, "PBEsol": -5.11}, "principal_values_in_HSE06_MHz": [-8.33, 0.62, 0.54], "axis_of_b_in_HSE06": "0.42 0.82 -0.39", "quadrupole_coupling_eQVzz/h_MHz": {"HSE06": 1.38, "DD-PBE0": 1.31, "r²SCAN": 1.15, "PBEsol": 0.97}, "η_in_HSE06": 0.86}], "agreement_between_methods": {"about": "Each is against HSE06. The overlap is 1 − Σ|s − s′|/Σ(|s| + |s′|) over all atoms, and is 1 where their spins are the same. The counts and the mean are over the shells above that have a principal value of 5 MHz or more in HSE06, and the mean is of the changes' sizes, in the principal value whose axis lies nearest to that of HSE06's largest. DD-PBE0 has nearly HSE06's share of exact exchange in this host, so their agreement is little test.", "DD-PBE0": {"overlap_of_the_atoms'_spins": 0.99, "shells_with_the_same_sign_of_a": "7 of 7", "same_strongest_shell": true, "mean_change_in_the_largest_principal_value_percent": 4}, "r²SCAN": {"overlap_of_the_atoms'_spins": 0.95, "shells_with_the_same_sign_of_a": "7 of 7", "same_strongest_shell": true, "mean_change_in_the_largest_principal_value_percent": 14}, "PBEsol": {"overlap_of_the_atoms'_spins": 0.88, "shells_with_the_same_sign_of_a": "7 of 7", "same_strongest_shell": true, "mean_change_in_the_largest_principal_value_percent": 27}}, "host_crystal": {"space_group": "Pc", "primitive_cell_Å": ["0.0000 5.0511 0.0000", "-0.0077 0.0000 5.0781", "5.2654 0.0000 -0.0080"], "supercell_matrix": [[-2, 1, -1], [1, -2, -1], [-1, -2, 1]], "nearest_image_Å": 12.5}, "run_times": ["a rough start in PBEsol or PBEsol+U, an HSE06 relaxation, and the couplings in HSE06 and then in the three other methods, in VASP (144 atoms): 12,821 s on 16 vCPUs (Intel Xeon)."]}